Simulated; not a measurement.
{"formula": "YZrBi", "space_group": "P4/nmm", "property": "orbital make-up of the electronic states", "method": {"name": "r²SCAN+rVV10, with Löwdin's projections of the states", "program": "our DFT code", "known_error": "In our tests on 61 crystals, our DFT code and VASP agreed within 0.05 eV on a centre and 1 point on a share nine times in ten, but another choice of orbitals often changes a share by 10 to 60% of itself, and typically moves a centre by 0.1 eV, or by 0.3 for an early metal's d and 0.7 for a metal's p."}, "notes": ["Our DFT code projects the states on free atoms' orbitals, made orthogonal by Löwdin's method, and our own script averages over energy, so counts and shares are approximate.", "A shell's centre is the mean energy of the middle 80% of its filled states, over all its element's atoms, and its marks are the means around their 10% and 90% points. Its count includes its share of the bonds, so a formally empty shell has one too.", "Energies are from the Fermi level, and states are counted down to −17 eV. A shell may have gaps between its marks, so its centre is a mean and needn't be a level. Weight in a distant band can pull a mark far out, and the centre too.", "Densities of states are of both spins, and are converged to about 5%, except beside narrow peaks and in dips. Those at the Fermi level are averaged over about 0.1 eV, so beside a steep edge they take in its tail.", "The rest of the states lies in shells that aren't named, such as most elements' outer s, or in no orbital, as between the atoms. Most metals' empty p shells aren't projected on, so their neighbours' counts and shares take in part of that weight.", "The d shell of Y is wide enough to take in part of the neighbours' states, so its weight in the filled states and at the Fermi level can be too high.", "These states are calculated without spin–orbit coupling, which would split Bi 6p.", "The remaining notes are on the crystal's structure and ground state.", "r²SCAN+rVV10 can give a metal moments that are too large, or that the real one lacks, and can choose the wrong order."], "caution": "The crystal's structure or ground state is in some doubt; see the notes after the results.", "values": {"filled_shells": {"Y 4d": {"electrons_per_atom": 2.2, "centre_eV": -1.96, "lower_mark_eV": null, "upper_mark_eV": -0.2}, "Zr 4d": {"electrons_per_atom": 3.2, "centre_eV": -1.45, "lower_mark_eV": -4.0, "upper_mark_eV": -0.3}, "Bi 6s": {"electrons_per_atom": 1.5, "centre_eV": -11.67, "lower_mark_eV": -12.0, "upper_mark_eV": -11.0}, "Bi 6p": {"electrons_per_atom": 3.7, "centre_eV": -3.35, "lower_mark_eV": -4.6, "upper_mark_eV": -2.0}}, "states_at_the_fermi_level_per_eV_per_atom": 0.76, "mean_states_per_eV_per_atom_in_ranges_from_the_fermi_level": {"−1.5 to 0 eV": 0.87, "−0.3 to 0 eV": 0.67, "0 to 0.3 eV": 0.72, "0 to 1.5 eV": 0.69}, "shares_at_the_fermi_level_percent": {"Y 4d": 50, "Zr 4d": 41, "Bi 6p": 2, "the rest": 6}, "states_at_the_fermi_level_per_eV_per_atom_of_its_element": {"Y 4d": 1.14, "Zr 4d": 0.94, "Bi 6s": 0.005, "Bi 6p": 0.041}}, "structure": {"origin_choice": 2, "cell": {"a": 4.341, "c": 8.4}, "sites": [["Y", "2c", 0.25, 0.25, 0.353], ["Zr", "2a", 0.75, 0.25, 0], ["Bi", "2c", 0.25, 0.25, 0.7356]], "relaxed_in": "r²SCAN+rVV10", "starting_structure": "a calculated one from the Alexandria database"}, "ground_state": {"method": "r²SCAN+rVV10", "program": "our DFT code", "energy_above_hull_meV_per_atom": 39, "magnetic_order": "ferromagnetic", "kind_of_order_is_decided_in_this_method": false}, "notes_on_the_results": {"notes": ["Part of Y 4d lies far down, among the s bands, which pull its lower mark down to −6.6 eV, so that isn't given as a value.", "Within 1.5 eV of the Fermi level the density of states, per eV and atom and averaged over about 0.1 eV, is highest (1.77) at −1.10 eV. It stays above half of that from −1.28 to −0.88 eV. Within 1.5 eV of the Fermi level it is lowest (0.31) at the lower end of that range.", "The remaining notes are on the crystal's structure and ground state.", "The magnetic order is undecided, since a rougher run with opposed spins, which are slight within the atomic spheres, ended near or below parallel spins and wasn't followed up."]}, "run_times": {"this_property": ["Our DFT code, r²SCAN+rVV10 single point with density of states (6 atoms, 320 k-points, 1,800-point k-mesh for the density of states, spin-polarised): 22 s on 16 vCPUs (AMD EPYC)."]}}